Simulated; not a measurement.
{"subject": "2H-MoTe₂ with Tc on 4.17% of the Mo sites (5.4×10²⁰ cm⁻³)", "series": ["Dopants on 4.17% of the Mo sites of 2H-MoTe₂ (5.4×10²⁰ cm⁻³)", "Tc on Mo in 2H-MoTe₂"], "host": {"name": "2H-MoTe₂", "space_group": "P6_3/mmc", "conventional_vectors_ang": {"a": [3.542, 0.0, 0.0], "b": [-1.771, 3.068, 0.0], "c": [0.0, 0.0, 14.181]}, "about": "Its lattice was relaxed beforehand in our DFT code, with r²SCAN+rVV10. It's the bulk layered crystal, and not a monolayer. Where the cell has several layers, only one holds a dopant.", "conduction_edge_at": "0.58 of the way from Γ to K", "valence_edge_at": "Γ"}, "cell": {"about": "One neutral dopant in a periodic cell with the undoped lattice, so the dopants form an ordered array, all of them substitutional, with no pairs, clusters or compensating defects. It doesn't show whether so much can be dissolved, or how much of it would be active in a real sample. In particular, one neutral dopant can't form a negative DX centre by taking another's electron.", "formula": "Mo23Te48Tc", "nearest_dopants_apart_ang": 12.3, "vectors_ang": [[0.0, 12.271, 0.0], [-10.627, 6.135, 0.0], [0.0, 0.0, 14.181]]}, "structure": {"method": "r²SCAN+rVV10 in VASP 6.6.1 (our patched build), on a k-mesh of 3×3×3, through Γ, with our own optimiser. PBEsol first relaxed 6 starts with no symmetry in a cell of 72 atoms: the dopant on its site, with its neighbours moved out or in, with a bond broken in either of two ways, and shaken. r²SCAN+rVV10 then relaxed the lowest few there, each with the symmetry that it nearly had, and the best once more with no symmetry and a bond stretched. A form with less symmetry is taken only if it's lower by about 0.03 eV. In r²SCAN+rVV10, a dopant whose valence differs from the replaced atom's began with a moment, and unless one is given lost it, or was lower without it. A hybrid's own relaxation, which wasn't run, might trap a carrier that this leaves free.", "site": "Mo site, beside 6 Te", "point_group": "mm2", "keeps_the_site's_symmetry": false, "dopant's_move_ang": 0.19, "bonds_ang": ["Te 2.648", "Te 2.648", "Te 2.711", "Te 2.711", "Te 2.711", "Te 2.711"], "moment_bohr_magnetons": 1.0, "the_replaced_atom's_bonds_ang": ["Te 2.722", "Te 2.722", "Te 2.722", "Te 2.722", "Te 2.722", "Te 2.722"], "atoms_near_the_dopant_ang": ["Tc 0.000 0.000 0.000", "Te 0.000 1.915 1.829", "Te 0.000 1.915 -1.829", "Te -1.707 -1.208 -1.726", "Te 1.707 -1.208 -1.726", "Te -1.707 -1.208 1.726", "Te 1.707 -1.208 1.726", "Mo -1.752 2.891 0.000", "Mo 1.752 2.891 0.000", "Mo 3.541 -0.180 0.000", "Mo -3.541 -0.180 0.000", "Mo -1.771 -3.345 0.000", "Mo 1.770 -3.345 0.000"], "other_forms": [{"energy_over_it_eV": 0.08, "site": "Mo site, beside 6 Te", "point_group": "-6m2", "keeps_the_site's_symmetry": true, "dopant's_move_ang": 0.0, "bonds_ang": ["Te 2.685", "Te 2.685", "Te 2.685", "Te 2.685", "Te 2.685", "Te 2.685"], "moment_bohr_magnetons": 0.98}], "notes": ["Another site or form lies close, and the other methods might prefer it."]}, "lattice_strain": {"method": "r²SCAN+rVV10 in VASP 6.6.1 (our patched build): the doped cell's stress, less the undoped cell's and corrected for the plane waves' cutoff and the forces left on its atoms, over the host's stiffness. This is the strain that would free the cell, to first order, averaged over the dopant's orientations. It includes the free carriers' own effect. The bands below are at the undoped lattice, and the gap's further change is the undoped host's under this strain, in r²SCAN+rVV10.", "known_error": "Against measured lattices, for 17 dopants in Si, Ge, diamond, GaAs, GaSb and two oxides, the median error in the strain over the dopants' density was 0.25 Å³, or 9%, with every sign right, which passed our check. In those oxides, Nb's in SrTiO₃ was 1% too large, and Sn's in In₂O₃ 37% too small. It has no layered host.", "mean_linear_strain_percent": 0.01, "by_axis_percent": {"across c": 0.05, "along c": -0.071}, "linear_strain_over_the_dopants'_density_ang3": 0.18, "gap's_further_change_eV": -0.005}, "bands": {"method": "Each method is a self-consistent run in VASP 6.6.1 (our patched build) on the structure above, with a Gaussian smearing of 0.08 eV and no spin–orbit coupling. Our own script unfolds its orbitals by projecting them on the host's Bloch states. A doped cell's band edge is where most of the weight of the host's edge state has gone, so the dopant's own states may lie in the gap beyond it. Where the dopant splits degenerate states, an edge or valley is the mean of those that fold onto one k-point of the cell. Changes are from the same cell with no dopant, and an edge's own shift is against the mean potential at the cores of the host's atoms beyond the dopant's neighbours. A share on an atom is that of the weight within all the atoms' spheres. Carriers count as free where over half of their orbital (or 35%, if that gives a whole number of them) lies on the host's few states nearest the edge, or nearly all on its nearest dozen, and the edge itself holds some. Two filled orbitals that share one such state evenly count as one. The plane waves reach 430 eV, with the PAW files Mo_sv, Tc_sv and Te_GW. The array folds host states near the conduction edge onto each other, and the dopant's self-consistent potential mixes them. The scattering potential is the root-mean-square matrix element between those that first become nearly level, about 0.02 eV from the edge and 0.59 Å⁻¹ apart, times the cell's volume. Where a second band is nearly level at the same wavevector, the mean includes the element with it too, which may be zero by symmetry. In the Born approximation the rate of scattering between them goes as its square. It isn't a mobility, and says nothing of scattering between other states. It's left out where the dopant mixes them strongly with further levels. Levels are from the doped cell's valence edge, and their ranges are over the k-points that were run. The dopant's own are the states with over a quarter of their weight on it, within the energies that were looked at.", "known_error": "Which of a dopant's carriers are bound, and its own levels, weren't checked against measurements, and one dopant in a cell can't be a mixture of charge states. Mo on 6.25% of In₂O₃'s In sites has no free electrons here in HSE06, though measured Mo-doped films have 2 to 5×10²⁰ cm⁻³. In our tests on F in ZnO and Al in Si, a cutoff of 620 eV with finer grids moved the meta-GGAs' change of gap, Fermi level and mass by at most 1%. For Al in 54 atoms of Si, a finer k-mesh moved HSE06's by 3%, 1% and under 1%. The array's shape matters. For 147 dopants in two shapes of cell, scaled to one concentration, r²SCAN's change of gap differed by a median of 0.012 eV (28% of it), and for one in ten by over 0.04 eV, or more than its own size. ", "r²SCAN, a meta-GGA": {"k_mesh": "3×3×3, through Γ", "spin": "It was started with a moment, and the array's moments are all parallel. An edge's level is the two spins' mean.", "outcome": "It gives no free carriers.", "moment_bohr_magnetons": {"cell": 1.0, "in_the_dopant's_sphere": 0.53, "in_its_neighbours'": 0.01}, "undoped_gap_eV": 0.878, "gap_change_eV": -0.003, "conduction_edge": {"shift_eV": -0.028, "weight_kept_percent": 83, "on_the_dopant_percent": 8.6, "split_in_the_majority_spin_between": [{"shift_eV": -0.046, "weight_percent": 77}, {"shift_eV": 0.16, "weight_percent": 8}], "minority_spin_over_majority_eV": 0.024}, "valence_edge": {"shift_eV": -0.025, "weight_kept_percent": 94, "on_the_dopant_percent": 5.0, "minority_spin_over_majority_eV": 0.045}, "gap_between_the_cell's_filled_and_empty_bands_at_the_k_points_run_eV": 0.335, "next_valleys": [{"band": "conduction", "at": "K", "from_the_edge_when_undoped_eV": 0.139, "change_eV": -0.019}, {"band": "valence", "at": "K", "from_the_edge_when_undoped_eV": 0.071, "change_eV": -0.008}], "conduction_band_at_the_level_that_one_electron_for_each_dopant_would_reach": {"slope_over_the_undoped_band's": 0.91, "at_each_pair_of_k_points": [0.92, 0.9], "with_only_the_seven_nearest_put_down_to_the_array": 0.88, "with_the_array's_own_slowing": 0.79, "weight_kept_percent": 78, "on_the_dopant_percent": 10.0, "mostly_in_its_shell": "d", "on_the_replaced_atom_when_undoped_percent": 3.1}, "scattering_potential_for_electrons_eV_ang3": 32.0, "impurity_bands_in_the_gap": [{"spin": "majority", "mean_eV": 0.46, "range_eV": [0.33, 0.52], "filled_percent": 100, "on_the_dopant_percent": 23, "on_its_neighbours_percent": 13, "can_hold_electrons": 1}], "energies_looked_at_eV": [-1.2, 1.7], "notes": ["The cell's own gap is narrower than that between these edges, since other states lie between them."]}, "TASK, a meta-GGA made for band gaps": {"k_mesh": "3×3×3, through Γ", "spin": "It was started with a moment, and the array's moments are all parallel. An edge's level is the two spins' mean.", "outcome": "It gives no free carriers.", "moment_bohr_magnetons": {"cell": 1.0, "in_the_dopant's_sphere": 0.63, "in_its_neighbours'": -0.06}, "undoped_gap_eV": 1.085, "gap_change_eV": -0.009, "conduction_edge": {"shift_eV": -0.034, "weight_kept_percent": 76, "on_the_dopant_percent": 7.9, "split_in_the_majority_spin_between": [{"shift_eV": -0.086, "weight_percent": 54}, {"shift_eV": 0.054, "weight_percent": 23}], "minority_spin_over_majority_eV": 0.045}, "valence_edge": {"shift_eV": -0.025, "weight_kept_percent": 95, "on_the_dopant_percent": 4.9, "minority_spin_over_majority_eV": 0.045}, "gap_between_the_cell's_filled_and_empty_bands_at_the_k_points_run_eV": 0.389, "next_valleys": [{"band": "conduction", "at": "K", "from_the_edge_when_undoped_eV": 0.027, "change_eV": 0.017}, {"band": "valence", "at": "K", "from_the_edge_when_undoped_eV": 0.04, "change_eV": -0.007}], "impurity_bands_in_the_gap": [{"spin": "majority", "mean_eV": 0.54, "range_eV": [0.41, 0.6], "filled_percent": 100, "on_the_dopant_percent": 24, "on_its_neighbours_percent": 13, "can_hold_electrons": 1}], "energies_looked_at_eV": [-1.1, 1.9], "notes": ["The cell's own gap is narrower than that between these edges, since other states lie between them."]}, "LAK, a meta-GGA made for gaps and bonding": {"k_mesh": "3×3×3, through Γ", "spin": "It was started with a moment, and the array's moments are all parallel. An edge's level is the two spins' mean.", "outcome": "It gives no free carriers.", "moment_bohr_magnetons": {"cell": 1.0, "in_the_dopant's_sphere": 0.61, "in_its_neighbours'": 0.0}, "undoped_gap_eV": 0.941, "gap_change_eV": 0.003, "conduction_edge": {"shift_eV": -0.027, "weight_kept_percent": 83, "on_the_dopant_percent": 6.5, "minority_spin_over_majority_eV": 0.03}, "valence_edge": {"shift_eV": -0.029, "weight_kept_percent": 92, "on_the_dopant_percent": 4.9, "minority_spin_over_majority_eV": 0.055}, "gap_between_the_cell's_filled_and_empty_bands_at_the_k_points_run_eV": 0.476, "next_valleys": [{"band": "conduction", "at": "K", "from_the_edge_when_undoped_eV": 0.172, "change_eV": 0.007}, {"band": "valence", "at": "K", "from_the_edge_when_undoped_eV": 0.025, "change_eV": -0.01}], "conduction_band_at_the_level_that_one_electron_for_each_dopant_would_reach": {"slope_over_the_undoped_band's": 0.92, "at_each_pair_of_k_points": [0.93, 0.91], "with_only_the_seven_nearest_put_down_to_the_array": 0.88, "with_the_array's_own_slowing": 0.79, "weight_kept_percent": 83, "on_the_dopant_percent": 9.5, "mostly_in_its_shell": "d", "on_the_replaced_atom_when_undoped_percent": 3.1}, "scattering_potential_for_electrons_eV_ang3": 33.0, "impurity_bands_in_the_gap": [{"spin": "majority", "mean_eV": 0.39, "range_eV": [0.27, 0.45], "filled_percent": 100, "on_the_dopant_percent": 22, "on_its_neighbours_percent": 13, "can_hold_electrons": 1}], "energies_looked_at_eV": [-1.1, 1.8], "notes": ["The cell's own gap is narrower than that between these edges, since other states lie between them."]}, "no_result": {"HSE06": "It wasn't run in this cell."}, "agreement": "The methods agree on the number of free carriers. At the undoped lattice the gap changes by no more than 0.01 eV in r²SCAN, TASK and LAK."}, "run_times": ["PBEsol relaxation of a doped cell in VASP, 6 runs (72 atoms): 913 to 2,134 s each on 16 vCPUs (AMD EPYC, Intel Xeon).", "r²SCAN+rVV10 relaxation of a doped cell in VASP, 4 runs (72 atoms): 2,911 to 9,025 s each on 32 vCPUs (AMD EPYC, Intel Xeon).", "r²SCAN bands of the doped cell in VASP (72 atoms): 2,094 s on 32 vCPUs (Intel Xeon).", "r²SCAN bands of the undoped cell in VASP (72 atoms): 1,180 s on 32 vCPUs (AMD EPYC).", "TASK bands of the doped cell in VASP (72 atoms): 2,975 s on 32 vCPUs (AMD EPYC).", "TASK bands of the undoped cell in VASP (72 atoms): 1,062 s on 32 vCPUs (AMD EPYC).", "LAK bands of the doped cell in VASP (72 atoms): 3,105 s on 32 vCPUs (AMD EPYC).", "LAK bands of the undoped cell in VASP (72 atoms): 1,433 s on 32 vCPUs (Intel Xeon).", "r²SCAN+rVV10 stress of the doped cell in VASP (72 atoms): 3,703 s on 32 vCPUs (Intel Xeon).", "r²SCAN+rVV10 stress of the undoped cell in VASP (72 atoms): 1,486 s on 32 vCPUs (AMD EPYC)."]}